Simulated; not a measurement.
{"formula": "BaAg2SiTe2Se2", "space_group": "C2", "property": "effective masses", "method": {"name": "r²SCAN+rVV10 without spin–orbit coupling or phonons, as the bare bands' conductivity masses, averaged over each edge's carriers at 300 K", "program": "The DFT code and BoltzTraP2 26.3.1"}, "notes": ["A carrier's mass is the harmonic mean over directions.", "The distance to the next band is the least at one k-point, among the states within 0.1 eV of the edge.", "Coordinates of k are in the reciprocal axes of the conventional cell.", "The remaining notes are on the crystal's structure and ground state.", "r²SCAN+rVV10 puts Cu's and Ag's filled d levels too high, so such a compound's gap is typically 0.6 to 1.1 eV too narrow, and can close."], "caution": "Some of these results are doubtful; see the notes after them.", "values": {"electron_mass_mₑ": 0.44, "electron_masses_by_direction_mₑ": {"at 16° from the normal to the bc plane": 0.34, "along b": 0.49, "at 16° from c": 0.54}, "electron_density_of_states_mass_mₑ": 0.43, "effective_density_of_conduction_states_at_300_K_per_cm3": 7.1e+18, "conduction_bottom_at": "zone-boundary point k = (1, 0, 0)", "distance_to_the_next_conduction_band_eV": 1.52, "hole_mass_mₑ": 0.32, "hole_masses_by_direction_mₑ": {"at 8° from the normal to the ab plane": 0.23, "along b": 0.29, "at 8° from a": 0.63}, "hole_density_of_states_mass_mₑ": 0.33, "effective_density_of_valence_states_at_300_K_per_cm3": 4.8e+18, "valence_top_at": "zone-boundary point k = (1, 0, 0)", "distance_to_the_next_valence_band_eV": 1.54}, "structure": {"cell": {"a": 11.036, "b": 7.251, "c": 7.378, "beta": 129.51}, "sites": [["Ag", "4c", 0.3192, 0, 0.3288], ["Ba", "2a", 0, 0.5458, 0], ["Si", "2b", 0, 0.9885, 0.5], ["Te", "4c", 0.1451, 0.1965, 0.8532], ["Se", "4c", 0.1677, 0.8161, 0.4886]], "relaxed_in": "r²SCAN+rVV10", "starting_structure": "a calculated one from the Open Quantum Materials Database"}, "ground_state": {"method": "r²SCAN+rVV10", "program": "dft", "energy_above_hull_meV_per_atom": 47, "magnetic_order": "none"}, "notes_on_the_results": {"notes": ["The gap of these bands, 0.39 eV, is well under HSE06's with spin–orbit coupling, 0.82, so a light band's mass is probably too light.", "The remaining notes are on the crystal's structure and ground state.", "The crystal's relaxation moved far from the starting structure."], "on_the_method": {"known_error": "These bands' gap is far from HSE06's, which our tests don't cover, and a light band's mass can then be off by a factor of two or more."}}, "run_times": {"this_property": ["r²SCAN+rVV10 single point with band energies, 6 runs (8 atoms, 105 k-points): from 11 s (bands at 173 k-points) to 44 s (bands at 264 k-points) on 16 vCPUs, summing to 2.4 min.", "BoltzTraP2, band interpolation and Boltzmann transport (8 atoms, 2 bands, 597 irreducible k-points): 27 s on 4 vCPUs (Intel Xeon).", "Together these used 40 vCPU-minutes."]}}